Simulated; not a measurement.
{"formula": "K4Sm3TbTe8", "space_group": "R-3m", "property": "relaxed structure and formation energy", "method": {"name": "r²SCAN+rVV10", "program": "our DFT code"}, "notes": ["A learned potential took the relaxation's first steps, and DFT finished it. No distortion of lower symmetry was looked for, except any that an order of spins or orbitals brings, so the crystal may be unstable against one.", "The values with spin–orbit coupling rest on a further run, with no atom moved. All the others leave it out. In our tests on six compounds, our DFT code and VASP differed by 0.01 eV per atom on average in the coupling's effect on the formation energy.", "The hull is built from a list of measured and predicted phases of these elements, in the same method. Most of those were relaxed by a learned potential and then loosely by DFT, which in a few left the potential's cell as it was.", "A label such as K1 counts that element's sites, in the structure's order.", "The formation energy is relative to bcc K, rhombohedral Sm, hcp Tb (taken without spin, though weak 5d moments would lower that metal by about 20 meV per atom in r²SCAN with 4f frozen) and trigonal Te.", "Our list of phases has no other structure of this formula, so none was compared.", "Sm and Tb are calculated as trivalent, with their 4f electrons held in the core, so those moments and levels are left out. Their PAW files are pslibrary's, regenerated with an added f projector that was set by agreement with VASP.", "Holding 4f in the core leaves false steps in formation energy from one lanthanide to the next. The energy above the hull mostly cancels these steps. A frozen 4f shell overstates the lanthanides' contraction. In our r²SCAN tests against measured cells, insulators' volumes were typically 2% too large with Pr or Nd and 1 to 2% too small with Dy to Tm, against 0.5% too large with Y, La or Lu. Sm's empty 4f level may really lie below the conduction band, and narrow the gap.", "The gap in r²SCAN+rVV10 is typically 20 to 30% too narrow, by our tests.", "With spin–orbit coupling a gap in r²SCAN+rVV10 is usually too narrow, so it needn't be nearer the real one than the gap without.", "Its values with spin–orbit coupling are our DFT code's without it, plus the changes that VASP finds in r²SCAN, since our DFT code can't add it with our PAW files that hold 4f electrons in the core."], "caution": "Some of these results are doubtful; see the notes after them.", "values": {"formation_energy_eV_per_atom": -1.67, "energy_above_hull_meV_per_atom": 1, "band_gap_eV": 1.49, "density_g_per_cm3": 5.18, "volume_Å3_per_atom": 35.78, "magnetic_order_without_4f_moments": "none", "formation_energy_with_spin_orbit_eV_per_atom": -1.656, "band_gap_with_spin_orbit_eV": 1.2, "dimensions_of_bonding": 3, "is_polar": false, "nearest_neighbours_Å": {"Tb–Te": 3.11, "Sm–Te": 3.14, "K–Te": 3.48}, "neighbours": {"K1": "6 Te at 3.51 Å [KTe₆ octahedron, angles 81 to 99°]", "K2": "6 Te at 3.48 Å [KTe₆ octahedron, angles 80 to 100°]", "Sm": "6 Te at 3.14 Å [SmTe₆ octahedron]", "Tb": "6 Te at 3.11 Å [TbTe₆ octahedron]", "Te1": "3 Sm at 3.14 Å and 3 K at 3.48 Å", "Te2": "1 Tb at 3.11 Å, 2 Sm at 3.14 Å and 3 K (2 at 3.48 and 1 at 3.51 Å)"}, "lowest_mixture_of_other_formulas": [{"formula": "KSmTe2", "space_group": "R-3m", "share_of_atoms": 0.75, "formation_energy_eV_per_atom": -1.673, "structure_is_from": "the Materials Project"}, {"formula": "KTbTe2", "space_group": "R-3m", "share_of_atoms": 0.25, "formation_energy_eV_per_atom": -1.663, "structure_is_by_analogy": true}], "energy_above_that_mixture_meV_per_atom": 1}, "structure": {"cell": {"a": 9.03, "c": 24.32}, "sites": [["K", "3a", 0, 0, 0], ["K", "9e", 0.5, 0, 0], ["Sm", "9d", 0.5, 0, 0.5], ["Tb", "3b", 0, 0, 0.5], ["Te", "6c", 0, 0, 0.2387], ["Te", "18h", 0.165, 0.835, 0.5715]], "relaxed_in": "r²SCAN+rVV10", "before_relaxation": {"source": "a calculated one from the Alexandria database", "space_group": "R-3m", "cell": {"a": 9.114, "c": 24.75}, "sites": [["K", "3a", 0, 0, 0], ["K", "9e", 0.5, 0, 0], ["Sm", "9d", 0.5, 0, 0.5], ["Tb", "3b", 0, 0, 0.5], ["Te", "6c", 0, 0, 0.2377], ["Te", "18h", 0.165, 0.835, 0.5704]]}}, "notes_on_the_results": {"notes": ["Through its 6 Te, Sm shares edges with 4 Sm and 2 Tb. Through its 6 Te, Tb shares edges with 6 Sm. That count leaves out K.", "No moments survive from a start with parallel spins.", "Whether the band gap is direct is left open, since the calculated cell is nearly 4 copies of a smaller one, whose bands it folds together.", "In VASP's r²SCAN, the gap with spin–orbit coupling is 1.23 eV, against 1.53 eV without it. Its band edges weren't searched for again with spin–orbit coupling, so its gap with that may be too wide."], "on_the_method": {"known_error": "On compounds with a large volume per atom in our tests, it missed measured formation enthalpies by 0.06 eV per atom and volumes by 1.7% on average. Its competing phases and elements may have used any of our builds. Put on one zero, their energies agreed within 0.13 meV per atom in nine of ten, but about one magnetic run in fifty ended in another state."}}, "run_times": {"relaxation_and_ground_state": ["The learned potential PET-OMat, first guess at the structure, which DFT may not use (16 atoms): 6 s on 4 vCPUs (AMD EPYC).", "Our DFT code, r²SCAN+rVV10 single point (16 atoms, 16 k-points, spin-polarised): 34 s on 4 vCPUs (Intel Xeon).", "Our DFT code, r²SCAN+rVV10 relaxation, 2 runs (16 atoms): 9 s (16 k-points, 6 steps) and 13 s (4×4×4 k-mesh, 2 steps) on 16 vCPUs (Intel Xeon).", "Our DFT code, r²SCAN+rVV10 single point with band energies (16 atoms, 16 k-points, bands at 28 k-points): 14 s on 16 vCPUs (Intel Xeon).", "Our DFT code, r²SCAN+rVV10 single point with band energies (16 atoms, 16 k-points, bands at 3 k-points): 15 s on 4 vCPUs (Intel Xeon)."]}}